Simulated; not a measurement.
{"formula": "C26H46O4", "space_group": "P-1", "property": "effective masses", "method": {"name": "r²SCAN+rVV10 without spin–orbit coupling or phonons, as the bare bands' conductivity masses, averaged over each edge's carriers at 300 K", "program": "The DFT code and BoltzTraP2 26.3.1"}, "notes": ["A carrier's mass is the harmonic mean over directions.", "The distance to the next band is the least at one k-point, among the states within 0.1 eV of the edge.", "A density-of-states mass gives the effective density of states at 300 K, and can lie under the conductivity mass where a band isn't parabolic.", "Values are capped at 50 mₑ. A heavier mass is only rough, and the interpolation's noise can make it far too light.", "Coordinates of k are in the reciprocal axes of the conventional cell.", "The remaining notes are on the crystal's structure and ground state.", "In a crystal of molecules, the gap in r²SCAN+rVV10 was typically 35 to 45% narrower than by G₀W₀ in our tests."], "structure": {"cell": {"a": 6.396, "b": 8.581, "c": 11.227, "alpha": 106.98, "beta": 91.86, "gamma": 95.55}, "sites": [["C", "2i", 0.01, 0.4268, 0.301], ["C", "2i", 0.015, 0.2431, 0.8689], ["C", "2i", 0.1488, 0.1929, 0.9633], ["C", "2i", 0.1832, 0.8751, 0.1797], ["C", "2i", 0.1938, 0.6808, 0.7474], ["C", "2i", 0.2924, 0.1998, 0.531], ["C", "2i", 0.3069, 0.4305, 0.4374], ["C", "2i", 0.3114, -0.0004, 0.6326], ["C", "2i", 0.3205, 0.6254, 0.8415], ["C", "2i", 0.3484, 0.3089, 0.0128], ["C", "2i", 0.4013, 0.3557, 0.5172], ["C", "2i", 0.4054, 0.5738, 0.4204], ["C", "2i", 0.4776, 0.2606, 0.11], ["H", "2i", 0.0185, 0.449, 0.6454], ["H", "2i", 0.028, 0.6331, 0.0877], ["H", "2i", 0.0541, 0.1837, 0.0413], ["H", "2i", 0.1078, 0.4358, 0.2242], ["H", "2i", 0.1106, 0.2526, 0.7916], ["H", "2i", 0.1442, 0.9995, 0.2241], ["H", "2i", 0.1276, 0.2145, 0.5536], ["H", "2i", 0.1565, 0.8061, 0.7906], ["H", "2i", 0.1466, 0.0027, 0.6565], ["H", "2i", 0.1915, 0.0688, 0.9201], ["H", "2i", 0.2253, 0.6209, 0.9202], ["H", "2i", 0.2775, 0.8385, 0.2478], ["H", "2i", 0.2823, 0.8815, 0.1033], ["H", "2i", 0.2881, 0.6835, 0.6683], ["H", "2i", 0.2849, 0.1016, 0.4415], ["H", "2i", 0.3187, 0.903, 0.5443], ["H", "2i", 0.3076, 0.4342, 0.0533], ["H", "2i", 0.335, 0.6328, 0.3586], ["H", "2i", 0.359, 0.5003, 0.7988], ["H", "2i", 0.4029, 0.9721, 0.706], ["H", "2i", 0.3818, 0.257, 0.1887], ["H", "2i", 0.4447, 0.3136, 0.9346], ["H", "2i", 0.4829, 0.8651, 0.9303], ["O", "2i", 0.118, 0.3529, 0.38], ["O", "2i", 0.4003, 0.1533, 0.6245]], "relaxed_in": "r²SCAN+rVV10", "starting_structure": "a measured one from the Crystallography Open Database"}, "values": {"electron_mass_mₑ": 3.5, "electron_masses_by_direction_mₑ": {"at 22° from the normal to the bc plane": 1.8, "at 13° from [1−10]": 3.3, "normal to the ab plane": "over 50"}, "electron_density_of_states_mass_mₑ": 3.8, "effective_density_of_conduction_states_at_300_K_per_cm3": 1.8e+20, "conduction_bottom_at": "zone-boundary point k = (0.5, −0.5, 0)", "distance_to_the_next_conduction_band_eV": 0.76, "hole_mass_mₑ": 15, "hole_masses_by_direction_mₑ": {"at 2° from a": 5.8, "at 4° from b": 42, "normal to the ab plane": "over 50"}, "hole_density_of_states_mass_mₑ": 9.2, "effective_density_of_valence_states_at_300_K_per_cm3": 7e+20, "valence_top_at": "zone-boundary point k = (0, 0, 0.5)", "distance_to_the_next_valence_band_eV": 0.99}, "ground_state": {"method": "r²SCAN+rVV10", "program": "dft", "energy_above_hull_meV_per_atom": 111, "magnetic_order": "none"}, "notes_on_the_results": {"notes": ["Electrons, whose edge lies at the zone-boundary point k = (0.5, −0.5, 0): 1.82 mₑ at 22° from the normal to the bc plane, 3.30 at 13° from [1−10] and 190 normal to the ab plane, with a harmonic mean of 3.49. Their density-of-states mass, with all bands and valleys, is 3.78 mₑ. At the edge's own wavevector, the next band lies 0.87 eV higher. Among the states within 0.1 eV of the edge, that vertical distance falls to about 0.76 eV.", "Holes, whose edge lies at the zone-boundary point k = (0, 0, 0.5): 5.80 mₑ at 2° from a, 41.5 at 4° from b and 11000 normal to the ab plane, with a harmonic mean of 15.3. Their density-of-states mass, with all bands and valleys, is 9.16 mₑ. At the edge's own wavevector, the next band lies 1.08 eV lower. Among the states within 0.1 eV of the edge, that vertical distance falls to about 0.99 eV.", "The remaining notes are on the crystal's structure and ground state.", "Its volume ends 10% smaller than in the measured structure from which it began. The calculation leaves out thermal and zero-point expansion."], "on_the_method": {"known_error": "We have no test on crystals of molecules or on bands as narrow as its electrons' and holes', whose masses depend strongly on the functional, and whose real carriers often hop as small polarons."}}, "run_times": {"this_property": ["r²SCAN+rVV10 single point with band energies, 4 runs (76 atoms, 24 k-points): from 15 s (bands at 50 k-points) to 48 s (bands at 320 k-points) on 16 vCPUs (AMD EPYC), summing to 2.0 min.", "BoltzTraP2, band interpolation and Boltzmann transport (76 atoms, 2 bands, 206 irreducible k-points): 2 s on 4 vCPUs (Intel Xeon).", "Together these used 33 vCPU-minutes."]}}